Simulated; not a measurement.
{"formula": "SrWF5", "space_group": "C2/c", "property": "magnetic ground state among collinear orders", "method": {"name": "r²SCAN+U (U = 3 eV on W)", "program": "dft", "known_error": "On oxides and halides with a U in our tests, it told rightly whether a magnet has a net moment or is an antiferromagnet in 158 of 184, missed measured ordered moments by 0.3 μB on average, and gave an order to 10 of 11 that really have none. Its competing phases and elements may have used one too. Put on one zero, their energies agreed within 0.13 meV per atom in nine of ten, but about one magnetic run in fifty ended in another state."}, "notes": ["The moments are spins alone, and a site's is that within a sphere whose radius is about 0.4 of its atom's shortest bond. That holds only a third to three quarters of a 4d or 5d ion's spin.", "A label such as F2 counts that element's sites, in the structure's order.", "The values with spin–orbit coupling rest on a further run, with no atom moved and the spins started along c. All the others leave it out.", "The gap in r²SCAN+U may be too narrow, but a U on Mo or W can also open a gap in a crystal that is really a metal.", "The magnetic orders were compared without spin–orbit coupling, which is strong on W, and can change which is lowest."], "caution": "Some of these results are doubtful; see the notes after them.", "values": {"magnetic_order": "antiferromagnetic", "kind_of_order_is_decided_in_this_method": true, "net_moment_μB_per_formula_unit": 0.0, "site_moments_μB": {"W": [1.46, -1.46], "F2": [0.03, -0.03], "F3": [0.04, -0.04]}, "with_spin_orbit": {"sizes_of_spin_moments_μB": {"W": 1.44}}, "without_it_on_the_same_k_points": {"sizes_of_spin_moments_μB": {"W": 1.46}}, "list_of_orders": [{"order": "the ground state's order (spins opposed in all of the W–W pairs at 4.01 Å, half at 5.97 Å and none at 7.01 Å)", "energy_meV_per_magnetic_atom": -1.5}, {"order": "spins opposed in all of the W–W pairs at 4.01 Å, half at 5.97 Å and all at 7.01 Å", "energy_meV_per_magnetic_atom": -1.5}, {"order": "spins opposed in half of the W–W pairs at 4.01 Å, 1/4 at 5.97 Å and none at 7.01 Å", "energy_meV_per_magnetic_atom": -0.7}, {"order": "spins opposed in half of the W–W pairs at 4.01 Å, 3/4 at 5.97 Å and none at 7.01 Å", "energy_meV_per_magnetic_atom": -0.7}, {"order": "parallel spins", "energy_meV_per_magnetic_atom": 0}]}, "structure": {"cell": {"a": 9.651, "b": 7.013, "c": 8.029, "beta": 114.4}, "sites": [["Sr", "4e", 0, 0.4621, 0.25], ["W", "4a", 0, 0, 0], ["F", "4e", 0, 0.0935, 0.25], ["F", "8f", 0.0074, 0.295, 0.9741], ["F", "8f", 0.2318, 0.0222, 0.6186]], "relaxed_in": "r²SCAN+U (U = 3 eV on W)", "starting_structure": "a calculated one from the Alexandria database"}, "ground_state": {"method": "r²SCAN+U", "program": "dft", "energy_above_hull_meV_per_atom": 48}, "notes_on_the_results": {"notes": ["By their coarse meshes of k-points, the list's energies can be several meV off.", "The lowest calculated mixture of competing phases rests on the fitted energy of W, with which that metal's compounds are usually off by 0.1 eV for each of its atoms, and seldom by over 0.3. Alloys and other metal-rich compounds of W are left out in r²SCAN+U, and one of them might lower the mixture.", "Spins are opposed in all of the W–W pairs at 4.01 Å. The spins form alternating (001) layers, 3.7 Å apart. The pairs that F bridges at over 140° are W–F–W at 4.01 Å (144°), all opposed.", "This is the lowest state found from nine collinear starts. The list's distances and energies, per W, are from rougher runs with fewer k-points, on the structure relaxed from parallel spins. With the full k-points, and relaxed only where that promised a gain, this state lies 1.5 meV per W below parallel spins. Relaxing this order promised next to no gain, so its structure is the one to which the parallel start relaxed. The list leaves out further states, from +0.1 up."]}}